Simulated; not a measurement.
{"formula": "Na3PaGe2S6", "space_group": "C2/m", "property": "band gap", "method": {"name": "HSE06, without phonons or spin–orbit coupling, but for the values that name the coupling", "program": "dft", "known_error": "In our three tests on gaps that end in an empty f level, HSE06 without spin–orbit coupling lay 0 to 1.1 eV above the measured optical gap."}, "notes": ["HSE06's band edges were sought on its k-mesh, at points where the ground state's bands lie at or near their edges, and where its own levels pointed to a narrower gap. So a place that symmetry doesn't fix is usually taken from those bands, and is only rough.", "The change that spin–orbit coupling makes to the gap is from HSE06 made self-consistent with it.", "Coordinates of k are in the reciprocal axes of the conventional cell.", "The remaining notes are on the crystal's structure and ground state.", "Few compounds of Pa have been made, so a missing competing phase is likelier than usual."], "values": {"band_gap_eV": 2.25, "gap_type": "indirect", "valence_top_at": "near k = (0.05, 0, 0.24)", "conduction_bottom_at": "zone-boundary point k = (0, 1, 0.5)", "least_direct_gap_eV": 2.35, "least_direct_gap_at": "zone-boundary point k = (0.5, 0.5, 0)", "band_gap_with_spin_orbit_eV": 2.14, "least_direct_gap_with_spin_orbit_eV": 2.22}, "structure": {"cell": {"a": 6.861, "b": 11.884, "c": 6.871, "beta": 109.41}, "sites": [["Na", "2a", 0, 0, 0], ["Na", "4g", 0, 0.3274, 0], ["Pa", "2d", 0, 0.5, 0.5], ["Ge", "4h", 0, 0.1645, 0.5], ["S", "4i", 0.2483, 0, 0.7218], ["S", "8j", 0.237, 0.3381, 0.7229]], "relaxed_in": "r²SCAN", "starting_structure": "a calculated one from the Alexandria database"}, "ground_state": {"method": "r²SCAN", "program": "dft", "energy_above_hull_meV_per_atom": 47, "band_gap_eV": 1.45, "band_gap_with_spin_orbit_eV": 1.29, "magnetic_order": "none"}, "run_times": {"this_property": ["HSE06 single point with band energies, 2 runs (12 atoms): 48 s (20 k-points, bands at 3 k-points) and 2.5 min (63 k-points, bands at 6 k-points) on 16 vCPUs (AMD EPYC).", "HSE06+SOC single point with band energies (12 atoms, 20 k-points, bands at 3 k-points): 4.0 min on 16 vCPUs (AMD EPYC).", "Together these used 1.9 vCPU-hours."]}}